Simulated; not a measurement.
{"formula": "Li3BS3", "space_group": "Pnma", "property": "point defect", "of": {"defect": "N on S's site", "site": ["S", "8d", 0.078, 0.5939, 0.2417]}, "method": {"name": "HSE06 supercell at one k-point, with the atoms held where r²SCAN left them after a search in PBEsol, and corrected for its size", "program": "VASP 6.6.1, with our DFT code for the band gap and the permittivities, and pydefect 0.10.1 for the correction"}, "notes": ["Charges from +1 to −1 were calculated, in a supercell of 56 atoms whose images lie 10.2 Å apart. There, at one mean-value k-point, away from Γ, VASP relaxed eleven defect structures with PBEsol, and then, with r²SCAN, the best at each charge that the defect held. A relaxation stops, often at its first step in the second functional, once it is predicted to gain under 4 meV more in the first or 8 meV in the second, and that gain is counted. One that runs out of steps may have up to 50 meV left. The size correction (after Kumagai and Oba) uses a static permittivity of 5.4 to 7.3 by axis. Of two sites it is on the one that is lowest at a charge of −1, by 0.03 eV in PBEsol. Its other charges were started only there, and on another site its levels may differ.", "Only the nearest neighbours are listed, so longer bonds may be left out.", "The remaining notes are on the crystal's structure and ground state.", "The gap in r²SCAN is typically 20 to 30% too narrow, by our tests."], "caution": "Some of these results are doubtful; see the notes after them.", "structure": {"cell": {"a": 8.117, "b": 10.099, "c": 6.164}, "sites": [["Li", "4c", 0.0045, 0.25, 0.0479], ["Li", "8d", 0.17, 0.5095, 0.6039], ["B", "4c", 0.3809, 0.25, 0.8824], ["S", "4c", 0.2976, 0.25, 0.1584], ["S", "8d", 0.078, 0.5939, 0.2417]], "relaxed_in": "r²SCAN", "starting_structure": "a measured one from the Crystallography Open Database"}, "values": {"host_band_gap_eV": 4.13, "stable_charges": [1, 0, -1], "transition_levels": [{"charges": "+1/0", "above_valence_band_eV": 0.98, "below_conduction_band_eV": 3.16}, {"charges": "0/-1", "above_valence_band_eV": 1.62, "below_conduction_band_eV": 2.51}]}, "ground_state": {"method": "r²SCAN", "program": "our DFT code", "energy_above_hull_meV_per_atom": 0, "magnetic_order": "none"}, "notes_on_the_results": {"notes": ["VASP then ran HSE06 on three of the defect's structures and on the perfect cell, with the atoms held. Those are the states that were stable in r²SCAN or might become so, and the hybrid hasn't tested any other charge. The valence-band top is the perfect cell's highest level, moved by r²SCAN's step from its k-point to the true top, and the gap of 4.1 eV is HSE06's by our DFT code.", "As the Fermi level rises through the gap, the defect's charge goes from +1 to 0, then −1. (+1/0) lies 0.98 eV above the valence-band top and 3.16 eV below the conduction-band bottom. (0/−1) lies 1.62 eV above the valence-band top and 2.51 eV below the conduction-band bottom.", "Counting from the valence-band top, the study from r²SCAN's energies, in the same gap, has (+1/0) at 0.87 eV; (0/−1) at 1.65 eV.", "At a charge of −1, it has 1 B at 1.37 Å and 4 Li at 1.97 to 2.07 Å, where S had 1 B at 1.83 Å and 4 Li at 2.45 to 2.50 Å, and lies 0.3 Å off the site. At a charge of 0, with one unpaired electron and 71% of the atoms' spin on one N, it has 1 B at 1.38 Å and 3 Li at 2.06 to 2.14 Å, where S had 1 B at 1.83 Å and 4 Li at 2.45 to 2.50 Å (of which 1 Li is now 3.59 Å away), and lies 0.6 Å off the site, and one Li atom has moved 0.7 Å away from the defect's site. At a charge of +1, it has 1 B at 1.37 Å and 3 Li at 2.04 to 2.37 Å, where S had 1 B at 1.83 Å and 4 Li at 2.45 to 2.50 Å (of which 1 Li is now 4.10 Å away), and lies 1.0 Å off the site, and one Li atom has moved 1.0 Å away from the defect's site.", "HSE06 often makes so wide a gap too narrow, by a few tenths of an eV or, in the widest, by over 2 eV, so levels may lie further from one edge or both than is given, and one just inside the true gap may be missed.", "The remaining notes are on the crystal's structure and ground state.", "Only estimates put some other structures of this formula higher, so one may still be lower. They rest partly on a stored DFT result in ABINIT's r²SCAN, shifted by a fit to the scale of our DFT code's r²SCAN, and partly on a structure that a learned potential relaxed, and DFT didn't."], "on_the_method": {"known_error": "Only two deep acceptors' levels were checked, which were 0.06 and 0.13 eV deeper than measured."}}, "run_times": {"this_property": ["Our DFT code, r²SCAN single point (28 atoms, 24 k-points): 9 s on 4 vCPUs (AMD EPYC).", "Our DFT code, HSE06 single point with band energies (28 atoms, 12 k-points, bands at 4 k-points): 93 s on 16 vCPUs (AMD EPYC).", "Our DFT code, r²SCAN single point with band energies (28 atoms, 54 k-points, bands at 4 k-points): 5 s on 16 vCPUs (AMD EPYC).", "Our DFT code, r²SCAN DFPT Γ-point phonons, permittivity and Born charges with their ground state (28 atoms, 24 k-points, further k-points of its own for the field's response): 48 s on 16 vCPUs (AMD EPYC).", "pydefect, finite-size charge corrections, 12 runs: 2 to 6 s each on 4 vCPUs (AMD EPYC), summing to 47 s.", "Its runs, timed or not, include those on the perfect crystal, and the semilocal search for the defect's structures."]}}